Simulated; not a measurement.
{"formula": "MgZrRhAl", "space_group": "F-43m", "property": "spin–orbit splittings at the band edges", "method": {"name": "r²SCAN with spin–orbit coupling", "program": "dft", "known_error": "In our tests on 11 semiconductors with no atom heavier than tellurium, r²SCAN's split-off energies were typically 5% under the measured ones (in Carrier and Wei, arXiv:cond-mat/0403409), while its gaps are usually too narrow, and its spin splittings have had only one test against measurement (Sakano et al., arXiv:1205.3005)."}, "notes": ["The bands, and so the gap, were made self-consistent with spin–orbit coupling, with no atom moved.", "The remaining notes are on the crystal's structure and ground state.", "In an intermetallic compound, boride, carbide or silicide of a transition metal, the gap in r²SCAN can be too wide as well as too narrow."], "values": {"r²SCAN_gap_without_the_coupling_eV": 0.72, "r²SCAN_gap_with_the_coupling_eV": 0.72, "valence_top_at": "L", "conduction_bottom_at": "X", "valence_spin_splitting_meV": 0, "valence_spin_splitting_coefficient_α_eV_Å": 0.12, "conduction_spin_splitting_meV": 0, "conduction_spin_splitting_coefficient_α_eV_Å": "under 0.05"}, "structure": {"cell": {"a": 6.43}, "sites": [["Mg", "4a", 0, 0, 0], ["Zr", "4c", 0.25, 0.25, 0.25], ["Rh", "4b", 0.5, 0.5, 0.5], ["Al", "4d", 0.75, 0.75, 0.75]], "relaxed_in": "r²SCAN", "starting_structure": "a calculated one from the Open Quantum Materials Database"}, "ground_state": {"method": "r²SCAN", "program": "dft", "energy_above_hull_meV_per_atom": 53, "magnetic_order": "none"}, "notes_on_the_results": {"notes": ["Without the coupling, neither edge is a threefold level that lies clear of the other bands, so no split-off energy is given.", "Spins at the valence edge: the band's two branches lie within 1 meV of each other. Near L they part by 2αk, with a linear coefficient α of 0.12 eV Å across [1 1 1] and next to nothing along it. The two branches carry next to no spin.", "Spins at the conduction edge: the band's two branches lie within 1 meV of each other. Near X they have no splitting that is linear in k, or one with a coefficient under 0.05 eV Å. The fit gives about 0.017, which is too small to be resolved here."]}, "run_times": {"this_property": ["r²SCAN+SOC single point with band energies (4 atoms, 6×6×6 k-mesh, with a search for the band edges over many further k-points): 12 s on 4 vCPUs (AMD EPYC)."]}}